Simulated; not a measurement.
{"material": "amorphous Ta₇₂W₂₈ oxide", "nominal_atomic_percent": {"O": 72.53, "Ta": 19.78, "W": 7.69}, "how_its_cells_were_made": "The learned potential PET-MAD-S 1.6 cooled 6 melts of about 101 atoms (starting temperature 4200 to 4500 K) at 91 to 98 K/ps, with its pressure corrected to DFT's, to 45% of their starting temperature, and then to 300 K in a few ps. VASP, in r²SCAN+rVV10 without spin, then relaxed each glass's atoms and volume at 0 K. Springs kept the hot anions from pairing. So fast a quench leaves more disorder than a real glass has, and the composition may really crystallise or unmix.", "cell": "Number 3 of 6. One cell's values scatter about the glass's.", "atoms_in_the_cell": {"O": 71, "Ta": 20, "W": 7}, "structure": {"method": "A learned potential's quench, last relaxed in r²SCAN+rVV10 by our DFT code.", "cubic_cell_side_angstrom": 11.464, "positions_angstrom": {"O": [[11.03, 9.81, 7.42], [10.11, 9.6, 4.76], [1.68, 5.05, 4.87], [6.3, 6.1, 2.4], [3.58, 3.4, 4.64], [3.45, 7.79, 10.61], [10.07, 2.25, 10.78], [6.34, 2.07, 5.39], [10.08, 3.18, 4.68], [9.07, 8.04, 3.09], [3.38, 0.87, 5.02], [1.95, 8.0, 8.16], [1.32, 1.61, 11.39], [10.74, 5.85, 3.87], [5.36, 9.96, 1.04], [0.77, 7.82, 5.45], [7.97, 3.84, 6.25], [6.86, 10.15, 9.89], [4.86, 6.39, 9.01], [1.62, 2.59, 6.35], [4.32, 8.7, 7.06], [6.63, 7.37, 4.85], [7.53, 3.81, 0.77], [7.01, 0.23, 0.98], [6.27, 8.91, 3.09], [10.6, 2.82, 1.63], [4.23, 7.87, 1.69], [6.56, 3.25, 8.32], [9.48, 2.7, 8.01], [3.71, 2.95, 10.03], [8.08, 9.71, 6.13], [3.4, 6.37, 6.61], [5.88, 10.6, 7.51], [7.9, 10.67, 3.5], [1.19, 11.26, 3.57], [5.99, 5.61, 6.56], [1.03, 2.65, 3.69], [0.23, 0.18, 9.43], [1.15, 4.98, 7.76], [9.1, 7.32, 5.5], [11.4, 0.5, 5.78], [9.7, 10.97, 10.76], [1.01, 4.82, 2.27], [5.36, 10.64, 4.85], [8.87, 8.67, 9.02], [0.36, 8.5, 2.81], [1.74, 8.99, 0.24], [3.18, 3.26, 1.77], [10.42, 5.12, 11.45], [3.68, 8.0, 4.54], [2.96, 10.24, 1.85], [4.23, 0.95, 0.41], [0.01, 11.18, 1.06], [4.23, 1.03, 7.45], [3.94, 3.8, 7.51], [0.01, 8.7, 9.97], [7.89, 5.05, 4.24], [3.85, 5.78, 3.19], [2.54, 10.05, 6.11], [8.93, 11.03, 8.02], [9.24, 4.64, 2.21], [7.95, 2.49, 3.31], [4.12, 10.26, 10.51], [1.22, 6.22, 10.27], [5.77, 1.26, 9.78], [5.15, 0.85, 2.88], [8.54, 4.17, 10.08], [8.6, 5.61, 7.67], [6.7, 7.92, 7.65], [5.64, 3.48, 3.09], [8.81, 0.91, 5.62]], "Ta": [[4.91, 2.1, 4.26], [10.72, 7.66, 4.18], [5.04, 7.33, 3.33], [7.16, 4.44, 2.53], [5.82, 11.29, 10.95], [3.07, 2.27, 0.19], [10.22, 9.88, 9.2], [9.96, 10.78, 6.22], [10.96, 4.02, 3.1], [2.49, 8.15, 6.13], [7.4, 9.69, 8.06], [4.81, 2.46, 8.49], [7.94, 8.86, 4.31], [1.09, 10.12, 2.16], [1.45, 1.33, 4.98], [4.36, 10.81, 6.33], [2.3, 4.41, 6.61], [2.6, 4.44, 3.29], [6.29, 10.86, 2.55], [7.79, 5.94, 5.87]], "W": [[1.65, 7.81, 9.95], [8.3, 3.89, 8.34], [11.09, 0.75, 10.98], [5.08, 6.96, 7.44], [9.44, 3.81, 0.39], [8.39, 2.52, 5.02], [3.67, 9.13, 0.44]]}}, "density": {"method": "The volume that VASP's r²SCAN+rVV10 gave after the learned potential's quench.", "known_error": "It was 4% from the measured density (root mean square) in 45 oxide glasses and dense films.", "g_per_cm3": 6.66}, "thermal_conductivity": {"method": "Calculated by the harmonic theory of Allen and Feldman, in r²SCAN+rVV10 without spin, by our plane-wave PAW DFT code. That relaxed the cell's atoms again at its volume, to 0.003 eV/Å, and found its force constants by perturbation theory, at 500 eV and Γ. They were interpolated to 4×4×4 wavevectors, with the long-ranged forces of the Born charges. A mode's diffusivity sums its couplings to the others by the heat flux, and we gave that sum's delta function a Gaussian's standard deviation of 1.1 meV, which is four spacings of the lower half of the modes. The modes have Bose–Einstein statistics, and the structure is frozen at every temperature. Anharmonicity, the long free paths of sound waves, any electrons' heat and a film's interfaces are left out.", "known_error": "It usually reads low, and it failed its check on films. For about 55 bulk oxide glasses at room temperature, it gave a median 0.8 of the measured value, and 0.65 to 1.1 for eight in ten. About a quarter of those were measured as diffusivities, which we multiplied by our own heat capacities. For 19 oxide and nitride films the median was 0.8 too, but that range was 0.5 to 1.6, and it predicted the changes between one laboratory's films no better than assuming none. In–Zn and In–Ga–Zn oxides read 0.45 to 0.75, and no oxide of Hf or Zr could be checked. Other temperatures are nearly unchecked, and the cold values can be much lower still, as Si₃N₄'s was at 100 K.", "cautions": ["Some of these results are doubtful; see the notes after them."], "at_300_k_w_per_m_k": 0.544, "along_x_y_and_z_at_300_k_w_per_m_k": [0.56, 0.519, 0.554], "by_temperature_w_per_m_k": {"100 K": 0.306, "150 K": 0.398, "200 K": 0.462, "250 K": 0.509, "300 K": 0.544, "400 K": 0.592, "500 K": 0.62, "600 K": 0.638}, "notes_on_the_results": {"cautions": ["In this cell, some interpolated modes away from Γ are imaginary, and are left out.", "In this cell, halving or doubling the Gaussian changes the value at 100 K by 10%."]}}, "dielectric_response": {"method": "Perturbation theory in r²SCAN+rVV10 by our DFT code, on a shifted 2×2×2 mesh, with the ions' part from the harmonic modes at Γ. One soft mode can dominate that part in a cell.", "known_error": "These weren't themselves checked against measurements. In 356 oxide cells both constants were a median 2% above those of a method in VASP, whose static constant erred by about 25% against measured oxides. That one was 1.6 to 1.8 times too high for five of nine films with much La or Zr, and only 0.4 to 0.6 of the four highest measured constants, those of Nb₂O₅, SrTa₂O₆, LaLuO₃ and a bismuth borate.", "electronic_dielectric_constant": 3.92, "static_dielectric_constant": 15.7, "mean_born_charges_e": {"O": -2.27, "Ta": 6.09, "W": 5.67}}, "run_times": ["r²SCAN+rVV10 relaxation, perturbation theory with a field and Allen–Feldman sums in our DFT code (98 atoms): 511 s on 16 vCPUs (AMD EPYC)."]}